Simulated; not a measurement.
{"formula": "Ge3TeSe2", "space_group": "P3m1", "property": "infrared spectrum", "method": {"name": "r²SCAN+rVV10, from the harmonic vibrations at Γ and the Born charges, with the response to a field in r²SCAN", "program": "dft", "known_error": "In our tests of r²SCAN on 200 measured infrared and Raman lines of 41 crystals, half of the frequencies were within 1.6% and nine in ten within 7%, soft ones worst, but no intensity was compared with a measurement."}, "notes": ["By symmetry, the optical modes are 5A1 + 5E, seen in both Raman and infrared spectra.", "Only a few kinds of bond are examined in naming a mode's motion, so it may also stretch others.", "The lines are at their harmonic, transverse frequencies. Stability away from Γ wasn't calculated. Intensities are areas, averaged over directions and for a mole of the formula as it's written. A relative one has the largest as 100. Brackets give the direction of the field that is absorbed. Only the main shares of the kinetic energy are given.", "The values leave out spin–orbit coupling.", "The remaining notes are on the crystal's structure and ground state.", "Without spin–orbit coupling, a narrow gap in r²SCAN+rVV10 of a compound of Sb, Te, Hg or Tl can be too wide as well as too narrow.", "With spin–orbit coupling a gap in r²SCAN+rVV10 is usually too narrow, so it needn't be nearer the real one than the gap without."], "structure": {"cell": {"a": 4.007, "c": 10.456}, "sites": [["Ge", "1a", 0, 0, 0], ["Ge", "1b", "1/3", "2/3", 0.323], ["Ge", "1c", "2/3", "1/3", 0.6801], ["Te", "1a", 0, 0, 0.4702], ["Se", "1b", "1/3", "2/3", 0.8038], ["Se", "1c", "2/3", "1/3", 0.1246]], "relaxed_in": "r²SCAN+rVV10", "starting_structure": "a calculated one from the Open Quantum Materials Database"}, "values": {"infrared_active_lines": 10, "strongest_line_cm-1": 99, "its_intensity_km_per_mol": 3670, "total_intensity_km_per_mol": 4364, "highest_polar_longitudinal_frequency_cm-1": 204, "lines": [{"frequency_cm-1": 56, "symmetry": "E (⊥ c)", "relative_intensity": 0, "raman_active": true, "kinetic_energy": "Ge 56%, Te 26%, Se 18%"}, {"frequency_cm-1": 62, "symmetry": "E (⊥ c)", "relative_intensity": 0, "raman_active": true, "kinetic_energy": "Ge 60%, Se 30%"}, {"frequency_cm-1": 78, "symmetry": "A1 (∥ c)", "relative_intensity": 0, "raman_active": true, "kinetic_energy": "Te 42%, Ge 33%, Se 25%"}, {"frequency_cm-1": 89, "symmetry": "A1 (∥ c)", "relative_intensity": 0, "raman_active": true, "kinetic_energy": "Se 59%, Ge 41%"}, {"frequency_cm-1": 99, "symmetry": "E (⊥ c)", "relative_intensity": 100, "raman_active": true, "kinetic_energy": "Ge 52%, Se 43%", "motion": "stretches Ge–Se"}, {"frequency_cm-1": 152, "symmetry": "E (⊥ c)", "relative_intensity": 0, "raman_active": true, "kinetic_energy": "Ge 49%, Te 30%, Se 21%", "motion": "stretches Ge–Te and Ge–Se"}, {"frequency_cm-1": 154, "symmetry": "E (⊥ c)", "relative_intensity": 0, "raman_active": true, "kinetic_energy": "Se 56%, Ge 39%", "motion": "stretches Ge–Se"}, {"frequency_cm-1": 161, "symmetry": "A1 (∥ c)", "relative_intensity": 18, "raman_active": true, "kinetic_energy": "Ge 56%, Se 30%", "motion": "stretches Ge–Se"}, {"frequency_cm-1": 202, "symmetry": "A1 (∥ c)", "relative_intensity": 0, "raman_active": true, "kinetic_energy": "Ge 67%, Te 18%"}, {"frequency_cm-1": 203, "symmetry": "A1 (∥ c)", "relative_intensity": 0, "raman_active": true, "kinetic_energy": "Ge 59%, Se 41%"}]}, "ground_state": {"method": "r²SCAN+rVV10", "program": "dft", "energy_above_hull_meV_per_atom": 55, "magnetic_order": "none"}, "notes_on_the_results": {"notes": ["The Born charges, as means over directions and each element's atoms, are 4.32 for Ge, −3.79 for Te and −4.59 for Se. A line's dipole needn't follow from the mean Born charges, since their principal values run from 2.77 to 5.46 for Ge, from −4.22 to −2.93 for Te and from −5.45 to −2.96 for Se."]}, "run_times": {"this_property": ["r²SCAN+rVV10 finite-difference Γ-point phonons with their ground state (6 atoms, 243 k-points): 37 s on 16 vCPUs (AMD EPYC).", "r²SCAN DFPT permittivity and Born charges with their ground state (6 atoms, 243 k-points, 1,125-point k-mesh for the density and further k-points of its own for the field's response): 4.5 min on 4 vCPUs (AMD EPYC).", "Together these used 28 vCPU-minutes."]}}